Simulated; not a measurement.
{"subject": "A step of wet etching: the Si–Si bond of SiH(NH₂)₂–SiH₃, attacked in water by HO₂⁻, as an oxidant, with 3 further water molecules", "context": "The cluster is a free molecule that stands for one site of silicon-rich nitride, with no lattice to hold it. The etchant is met in the SC-1 clean. Clusters and etchants are crossed systematically, so this needn't be a workable etch, and one step's rate isn't a film's etch rate.", "cluster_smiles": "N[SiH:1](N)[SiH3:2]", "etchant_smiles": "[O-:3][OH:4]", "numbered_atoms": "1 is the centre, 2 leaves it, and 3 or an atom like it attacks, and parts from 4. Protons on N, O, S and halogens are free to move, so the names are of the starting forms.", "total_charge": -1, "method": {"search": "A learned potential (OrbMol-v2), with a correction for the solvent that we fitted to DFT, searched at random for the complexes, intermediates and saddles, with protons passing directly or by way of the other molecules. It kept only paths on which the named etchant breaks the named bond, though a water may bind the centre too, and which leave the cluster's other bonds whole. So an attack by another of the molecules, on another bond or on a capping group may be faster. Most of that search ran on a quicker network that we taught to copy the potential, which then refined the lowest. All structures are closed shells, so no path by way of radicals, or of the solid's own electrons and holes, was searched.", "structures_and_vibrations": "B3LYP-D4 in PySCF, in a C-PCM continuum of water with SMD's radii (but at least 2 Å for metals), then converged the lowest candidates, followed each saddle downhill to both its ends by relaxations in short steps, and gave the vibrations, by differences of its forces. Its basis is def2-SVP on H to F, and def2-TZVP on heavier atoms without the main groups' f functions, with diffuse functions on N, chalcogens and halogens. Every structure, vibration and energy here is from DFT or beyond. ", "energies": "Final energies are single points by PySCF, in the def2-TZVPD basis with density fitting, in SMD's continuum of water at 25 °C, with SMD18's radii for Br and I and at least 2 Å for each metal. Elements past Kr have def2's scalar-relativistic core potentials, and there is no other relativity, no spin–orbit coupling and no counterpoise correction. The second continuum is C-PCM, with 1.2 times the van der Waals radii (1.32 Å for H, and at least 2.4 Å for metals) and no surface tensions. The values in a vacuum are on the same structures. There most ions with two or more negative charges don't bind their last electrons, which only the basis holds in. CCSD(T) is a composite estimate of its basis limit in a vacuum, with ωB97M-V's solvation energy added: Hartree–Fock in quadruple zeta, MP2's correlation extrapolated from triple and quadruple zeta (both by PySCF), and Psi4's DLPNO-CCSD(T) less its local MP2 in triple zeta, with its normal cut-offs, but for a tight one on pairs and looser ones on triples. The bases are jun-cc-pV(n+d)Z for H, B to F and Al to Cl, cc-pwCVnZ for the d block, and aug-cc-pwCVnZ less its highest diffuse shell for the heavier p block, with core potentials from Cu on. The d block's outer cores and the heavier p block's d shells are correlated, and other cores are frozen. On 14 small reactions of ours, the local approximation was 0.014 eV (0.6% of their mean size) from canonical CCSD(T) on average, and at most 0.04 eV (3%), and bound every complex a little too weakly.", "charges_and_bond_orders": "Charges, Wiberg's bond orders (both in intrinsic atomic orbitals) and frontier levels are ωB97M-V's in SMD. Atoms are numbered by their lines in that point's own structure, and angles are in degrees.", "free_energies": "A free energy adds to each method's energy the zero-point and thermal terms of a rigid rotor and harmonic oscillator, with Grimme's free-rotor entropy for soft modes, at 1 mol/L. Each state is the lowest arrangement that was found for it, with no symmetry number or entropy of conformers, so values are for one bond. Changes of conformer and of hydrogen bonds, the moves of protons away from an intermediate's centre or within the reactants' and products' complexes, and a metal's uptake of water are all taken to be fast.", "barriers_and_rates": "The barrier is the largest rise in free energy along the path, from the separate reactants, their complex, or any intermediate that is reached before that rise's top. B3LYP-D4, with estimated thermal terms, judges which minima off the path are so reached. But where such a minimum seemed deep enough to raise the barrier, and its way in lay within about 30 kJ/mol of that top, ωB97M-V at 25 °C settles it for all methods. Every method's barrier is along the path that is lowest by ωB97M-V, which needn't be its own lowest. Rates are Eyring's, with no tunnelling or recrossing. The continuum is that of pure water at 25 °C at every temperature, which is a rough stand-in for a hot or concentrated bath, and its own entropy is counted in the energy. Bringing molecules together costs a gas's entropy here, so a barrier from the separate reactants probably grows too fast with temperature, by roughly 15 kJ/mol in 100 K, and these rates give no reliable activation energy."}, "known_errors": "These calculations missed their check against measurements, in every method. On 31 measured rates of molecules in water, ωB97M-V's barriers are 13 kJ/mol (17%) off on average, which is over a hundredfold in rate. It orders 49 of 53 clearly different pairs of molecules' rates rightly, but its differences are about as far off as the measured ones are large. Against 19 etch rates of Si, Ge and their compounds, each taken as one site's barrier, it's 27 kJ/mol (30%) off, and orders only 16 of 21 clear pairs rightly, so it doesn't predict selectivities. Its 22 activation energies are 30 kJ/mol (51%) too low on average. No molecule tested an oxidation, fluoride's attack on Si, or any bond of Si or Ge but Si–O, and nothing tested HfO₂, ZrO₂, a low-k film or any III–V compound but AlN. For Si–Si and Si–H bonds, ωB97M-V's barriers are 4 kJ/mol (5%) off on average against five etch rates of silicon, in baths with no oxidant. In our oxidations by peroxides, ωB97M-V is on average 14 kJ/mol (about 12% of the barrier) above CCSD(T) at 100 highest saddles whose O–O is over 1.7 Å, by up to 49, but on average level with it at 292 shorter ones. So a barrier with a long O–O is probably too high, and its choice between two mechanisms with unlike O–O lengths is unreliable. The products' complex is the lowest oxidised form that was found, which may lie further steps beyond the last saddle. In our own tests, three new searches in place of the one, with an earlier and less thorough way of following them up, moved 102 barriers by 4 kJ/mol (6%) on average, 13 of them by over 10, and by at most 26. Converging and vibrating the structures again in a triple-zeta basis on every atom moved 21 smaller cases' barriers by 1.2 kJ/mol (1.4%) on average, and by at most 4. The forces leave out the grid's response. Adding it, on a finer grid, moved 34 structures' free energies by 0.3 kJ/mol on average (0.4% of a typical barrier), and by at most 3.", "separate_reactants": {"about": "The zero of every level is the cluster alone at 1 mol/L, and the etchant together with its waters at 1 mol/L, each in the continuum. The etchant's waters are arranged as in a further search, for forms with fewer hydrogen bonds, whose softer vibrations lower the free energy. ", "cluster": {"centre": "Si2", "centre's_charge": 1.08, "centre's_neighbours": [{"atoms": "Si2–Si4", "group": "SiH₃, which leaves", "length_ang": 2.348, "bond_order": 0.96, "charge": 0.33}, {"atoms": "Si2–N1", "group": "NH₂", "length_ang": 1.729, "bond_order": 0.84, "charge": -1.05, "hydrogen_bonds_accepted": 0, "angle_from_the_leaving_atom": 107}, {"atoms": "Si2–N3", "group": "NH₂", "length_ang": 1.73, "bond_order": 0.84, "charge": -1.05, "hydrogen_bonds_accepted": 0, "angle_from_the_leaving_atom": 107}, {"atoms": "Si2–H7", "group": "H", "length_ang": 1.485, "bond_order": 0.91, "charge": -0.18, "angle_from_the_leaving_atom": 113}], "highest_filled_eV": -9.4, "lowest_empty_eV": 1.116}, "etchant_with_its_waters": {"molecules": "HO₂⁻ + 3 H₂O", "highest_filled_eV": -8.871, "imaginary_modes_counted_as_real_per_cm": ["54i"]}}, "mechanism": "oxidation in several steps", "lowest_path_found": [{"point": "the reactants' complex", "molecules": "Si₂H₈N₂ + HO₂⁻ + 3 H₂O", "free_energy_at_25_C_kJ_per_mol": {"ωB97M-V": 31.0, "PBE0-D3(BJ)": 24.3, "r²SCAN-D4": 22.1, "LC-ωPBE-D3(BJ)": 32.8, "CCSD(T)": 32.4, "ωB97M-V in C-PCM": 34.8}, "energy_without_thermal_terms_by_ωB97M-V_kJ_per_mol": -35.7, "centre": "Si2", "centre's_charge": 1.1, "centre's_neighbours": [{"atoms": "Si2–Si4", "group": "SiH₃, which leaves", "length_ang": 2.353, "bond_order": 0.94, "charge": 0.32}, {"atoms": "Si2–N1", "group": "NH₂", "length_ang": 1.743, "bond_order": 0.8, "charge": -1.0, "hydrogen_bonds_accepted": 1, "angle_from_the_leaving_atom": 106}, {"atoms": "Si2–N3", "group": "NH₂", "length_ang": 1.731, "bond_order": 0.84, "charge": -1.02, "hydrogen_bonds_accepted": 1, "angle_from_the_leaving_atom": 115}, {"atoms": "Si2–H12", "group": "H", "length_ang": 1.491, "bond_order": 0.88, "charge": -0.19, "angle_from_the_leaving_atom": 110}], "imaginary_modes_counted_as_real_per_cm": ["5i"]}, {"point": "saddle 1", "what": "Between the two ends of its descents, Si2–O6 forms.", "unstable_mode_per_cm": "72i", "that_mode_mostly_changes": ["Si2–O6"], "free_energy_at_25_C_kJ_per_mol": {"ωB97M-V": 41.4, "PBE0-D3(BJ)": 43.4, "r²SCAN-D4": 35.4, "LC-ωPBE-D3(BJ)": 47.0, "CCSD(T)": 45.5, "ωB97M-V in C-PCM": 41.7}, "energy_without_thermal_terms_by_ωB97M-V_kJ_per_mol": -33.1, "centre": "Si2", "centre's_charge": 1.08, "centre's_neighbours": [{"atoms": "Si2–Si4", "group": "SiH₃, which leaves", "length_ang": 2.342, "bond_order": 0.95, "charge": 0.33}, {"atoms": "Si2–N1", "group": "NH₂", "length_ang": 1.743, "bond_order": 0.8, "charge": -1.0, "hydrogen_bonds_accepted": 1, "angle_from_the_leaving_atom": 115}, {"atoms": "Si2–N3", "group": "NH₂", "length_ang": 1.75, "bond_order": 0.79, "charge": -1.02, "hydrogen_bonds_accepted": 1, "angle_from_the_leaving_atom": 114}, {"atoms": "Si2–O6", "group": "O(O)", "length_ang": 2.599, "bond_order": 0.1, "charge": -0.56, "hydrogen_bonds_accepted": 2, "angle_from_the_leaving_atom": 77}, {"atoms": "Si2–H12", "group": "H", "length_ang": 1.504, "bond_order": 0.86, "charge": -0.21, "angle_from_the_leaving_atom": 104}]}, {"point": "intermediate 1", "what": "an adduct", "molecules": "Si₂H₉N₂O₂⁻ + 3 H₂O", "free_energy_at_25_C_kJ_per_mol": {"ωB97M-V": 17.3, "PBE0-D3(BJ)": 19.7, "r²SCAN-D4": 9.8, "LC-ωPBE-D3(BJ)": 26.3, "CCSD(T)": 18.7, "ωB97M-V in C-PCM": 14.7}, "energy_without_thermal_terms_by_ωB97M-V_kJ_per_mol": -61.1, "centre": "Si2", "centre's_charge": 1.14, "centre's_neighbours": [{"atoms": "Si2–Si4", "group": "SiH₃, which leaves", "length_ang": 2.373, "bond_order": 0.87, "charge": 0.26}, {"atoms": "Si2–N1", "group": "NH₂", "length_ang": 1.755, "bond_order": 0.78, "charge": -1.03, "hydrogen_bonds_accepted": 0, "angle_from_the_leaving_atom": 121}, {"atoms": "Si2–N3", "group": "NH₂", "length_ang": 1.77, "bond_order": 0.73, "charge": -0.99, "hydrogen_bonds_accepted": 1, "angle_from_the_leaving_atom": 118}, {"atoms": "Si2–O6", "group": "O(O)", "length_ang": 1.904, "bond_order": 0.38, "charge": -0.52, "hydrogen_bonds_accepted": 2, "angle_from_the_leaving_atom": 85}, {"atoms": "Si2–H12", "group": "H", "length_ang": 1.551, "bond_order": 0.75, "charge": -0.3, "angle_from_the_leaving_atom": 90}]}, {"point": "saddle 2", "what": "Between the two ends of its descents, Si4–O6 forms, Si2–Si4 breaks and O5–O6 breaks.", "unstable_mode_per_cm": "477i", "that_mode_mostly_changes": ["O5–O6", "Si4–O6"], "free_energy_at_25_C_kJ_per_mol": {"ωB97M-V": 44.1, "PBE0-D3(BJ)": 36.4, "r²SCAN-D4": 3.9, "LC-ωPBE-D3(BJ)": 71.3, "CCSD(T)": 36.7, "ωB97M-V in C-PCM": 38.8}, "energy_without_thermal_terms_by_ωB97M-V_kJ_per_mol": -33.8, "centre": "Si2", "centre's_charge": 1.25, "centre's_neighbours": [{"atoms": "Si2–Si4", "group": "SiH₃, which leaves", "length_ang": 2.451, "bond_order": 0.68, "charge": 0.27}, {"atoms": "Si2–N1", "group": "NH₂", "length_ang": 1.736, "bond_order": 0.81, "charge": -1.04, "hydrogen_bonds_accepted": 0, "angle_from_the_leaving_atom": 120}, {"atoms": "Si2–N3", "group": "NH₂", "length_ang": 1.77, "bond_order": 0.71, "charge": -1.0, "hydrogen_bonds_accepted": 1, "angle_from_the_leaving_atom": 119}, {"atoms": "Si2–O6", "group": "O(O)", "length_ang": 1.767, "bond_order": 0.51, "charge": -0.58, "hydrogen_bonds_accepted": 1, "angle_from_the_leaving_atom": 74}, {"atoms": "Si2–H12", "group": "H", "length_ang": 1.541, "bond_order": 0.73, "charge": -0.29, "angle_from_the_leaving_atom": 84}], "other_changing_bonds": [{"atoms": "Si4–O6", "length_ang": 2.585, "bond_order": 0.17}, {"atoms": "O5–O6", "length_ang": 1.647, "bond_order": 0.79}]}, {"point": "the products' complex", "molecules": "SiH₈N₂O₂ + SiH₃O⁻ + 2 H₂O", "free_energy_at_25_C_kJ_per_mol": {"ωB97M-V": -540.2, "PBE0-D3(BJ)": -517.8, "r²SCAN-D4": -544.1, "LC-ωPBE-D3(BJ)": -526.8, "CCSD(T)": -545.2, "ωB97M-V in C-PCM": -534.7}, "energy_without_thermal_terms_by_ωB97M-V_kJ_per_mol": -634.4, "centre": "Si2", "centre's_charge": 1.55, "centre's_neighbours": [{"atoms": "Si2–Si4", "group": "SiH₃(O), which leaves", "length_ang": 4.913, "bond_order": 0, "charge": 1.01}, {"atoms": "Si2–N1", "group": "NH₃", "length_ang": 2.029, "bond_order": 0.39, "charge": -0.76, "hydrogen_bonds_accepted": 0}, {"atoms": "Si2–N3", "group": "NH₃", "length_ang": 2.03, "bond_order": 0.4, "charge": -0.77, "hydrogen_bonds_accepted": 0}, {"atoms": "Si2–O5", "group": "OH", "length_ang": 1.668, "bond_order": 0.72, "charge": -0.97, "hydrogen_bonds_accepted": 0}, {"atoms": "Si2–O9", "group": "O", "length_ang": 1.602, "bond_order": 0.94, "charge": -1.11, "hydrogen_bonds_accepted": 2}, {"atoms": "Si2–H12", "group": "H", "length_ang": 1.489, "bond_order": 0.81, "charge": -0.26}], "imaginary_modes_counted_as_real_per_cm": ["45i"]}], "barrier": {"at_25_C_kJ_per_mol": {"ωB97M-V": 44.1, "PBE0-D3(BJ)": 43.4, "r²SCAN-D4": 35.4, "LC-ωPBE-D3(BJ)": 71.3, "CCSD(T)": 45.5, "ωB97M-V in C-PCM": 41.7}, "range_over_the_methods_kJ_per_mol": 35.9, "that_range_as_percent_of_ωB97M-V's_barrier": 81, "by_ωB97M-V_it_runs": "from the separate reactants to saddle 2", "its_parts_by_ωB97M-V_kJ_per_mol": {"energy_in_a_vacuum": -111.1, "the_continuum": 77.3, "zero_point_energy": 15.2, "thermal_enthalpy": -6.5, "minus_T_times_entropy": 69.3}, "the_same_rise_by_the_structures'_B3LYP-D4_kJ_per_mol": 46.2}, "rates": [{"celsius": 25, "barrier_by_ωB97M-V_kJ_per_mol": 44.1, "log10_of_the_rate_per_second_with_1_mol_per_L_of_etchant": {"ωB97M-V": 5.1, "PBE0-D3(BJ)": 5.2, "r²SCAN-D4": 6.6, "LC-ωPBE-D3(BJ)": 0.3, "CCSD(T)": 4.8, "ωB97M-V in C-PCM": 5.5}, "log10_of_the_dilute_rate_constant_from_the_separate_reactants_by_ωB97M-V_L_per_mol_s": 5.1}, {"celsius": 80, "barrier_by_ωB97M-V_kJ_per_mol": 56.1, "log10_of_the_rate_per_second_with_1_mol_per_L_of_etchant": {"ωB97M-V": 4.6, "PBE0-D3(BJ)": 4.7, "r²SCAN-D4": 5.9, "LC-ωPBE-D3(BJ)": 0.6, "CCSD(T)": 4.4, "ωB97M-V in C-PCM": 5.0}}], "another_path": {"mechanism": "oxidation in several steps", "points": ["the reactants' complex", "saddle 1", "intermediate 1", {"point": "saddle 3", "what": "Between the two ends of its descents, H11 moves from O6 to N1.", "unstable_mode_per_cm": "841i", "that_mode_mostly_changes": ["N1–H11", "O6–H11"], "free_energy_at_25_C_kJ_per_mol": {"ωB97M-V": 34.3, "PBE0-D3(BJ)": 25.3, "r²SCAN-D4": 10.7, "LC-ωPBE-D3(BJ)": 43.4, "CCSD(T)": 35.4, "ωB97M-V in C-PCM": 31.8}, "energy_without_thermal_terms_by_ωB97M-V_kJ_per_mol": -43.0, "centre": "Si2", "centre's_charge": 1.2, "centre's_neighbours": [{"atoms": "Si2–Si4", "group": "SiH₃, which leaves", "length_ang": 2.465, "bond_order": 0.75, "charge": 0.18}, {"atoms": "Si2–N1", "group": "NH₂", "length_ang": 1.886, "bond_order": 0.53, "charge": -0.93, "hydrogen_bonds_accepted": 1, "angle_from_the_leaving_atom": 170}, {"atoms": "Si2–N3", "group": "NH₂", "length_ang": 1.759, "bond_order": 0.76, "charge": -1.01, "hydrogen_bonds_accepted": 1, "angle_from_the_leaving_atom": 95}, {"atoms": "Si2–O5", "group": "O(O)", "length_ang": 1.758, "bond_order": 0.6, "charge": -0.57, "hydrogen_bonds_accepted": 1, "angle_from_the_leaving_atom": 82}, {"atoms": "Si2–H12", "group": "H", "length_ang": 1.507, "bond_order": 0.81, "charge": -0.24, "angle_from_the_leaving_atom": 90}], "other_changing_bonds": [{"atoms": "N1–H11", "length_ang": 1.337, "bond_order": 0.39}, {"atoms": "O6–H11", "length_ang": 1.164, "bond_order": 0.47}]}, {"point": "intermediate 2", "what": "an adduct", "molecules": "Si₂H₉N₂O₂⁻ + 3 H₂O", "free_energy_at_25_C_kJ_per_mol": {"ωB97M-V": 5.4, "PBE0-D3(BJ)": 7.6, "r²SCAN-D4": -3.9, "LC-ωPBE-D3(BJ)": 8.7, "CCSD(T)": 9.6, "ωB97M-V in C-PCM": 13.3}, "energy_without_thermal_terms_by_ωB97M-V_kJ_per_mol": -68.8, "centre": "Si2", "centre's_charge": 1.15, "centre's_neighbours": [{"atoms": "Si2–Si4", "group": "SiH₃, which leaves", "length_ang": 2.36, "bond_order": 0.89, "charge": 0.26}, {"atoms": "Si2–N1", "group": "NH₃", "length_ang": 2.21, "bond_order": 0.31, "charge": -0.78, "hydrogen_bonds_accepted": 0, "angle_from_the_leaving_atom": 85}, {"atoms": "Si2–N3", "group": "NH₂", "length_ang": 1.736, "bond_order": 0.8, "charge": -1.03, "hydrogen_bonds_accepted": 0, "angle_from_the_leaving_atom": 121}, {"atoms": "Si2–O5", "group": "O(O)", "length_ang": 1.741, "bond_order": 0.6, "charge": -0.63, "hydrogen_bonds_accepted": 0, "angle_from_the_leaving_atom": 101}, {"atoms": "Si2–H12", "group": "H", "length_ang": 1.491, "bond_order": 0.85, "charge": -0.21, "angle_from_the_leaving_atom": 115}], "imaginary_modes_counted_as_real_per_cm": ["63i"]}, {"point": "saddle 4", "what": "Between the two ends of its descents, Si4–O5 forms, Si2–Si4 breaks, O5–O6 breaks and H11 moves from N1 to O6.", "unstable_mode_per_cm": "496i", "that_mode_mostly_changes": ["O5–O6", "Si4–O5"], "free_energy_at_25_C_kJ_per_mol": {"ωB97M-V": 65.3, "PBE0-D3(BJ)": 45.1, "r²SCAN-D4": 5.2, "LC-ωPBE-D3(BJ)": 91.3, "CCSD(T)": 49.8, "ωB97M-V in C-PCM": 65.4}, "energy_without_thermal_terms_by_ωB97M-V_kJ_per_mol": -15.7, "centre": "Si2", "centre's_charge": 1.28, "centre's_neighbours": [{"atoms": "Si2–Si4", "group": "SiH₃(O), which leaves", "length_ang": 2.5, "bond_order": 0.59, "charge": 0.32}, {"atoms": "Si2–N1", "group": "NH₃", "length_ang": 1.917, "bond_order": 0.48, "charge": -0.77, "hydrogen_bonds_accepted": 0, "angle_from_the_leaving_atom": 163}, {"atoms": "Si2–N3", "group": "NH₂", "length_ang": 1.739, "bond_order": 0.78, "charge": -1.02, "hydrogen_bonds_accepted": 1, "angle_from_the_leaving_atom": 97}, {"atoms": "Si2–O5", "group": "O(O)(Si)", "length_ang": 1.682, "bond_order": 0.71, "charge": -0.62, "hydrogen_bonds_accepted": 0, "angle_from_the_leaving_atom": 67}, {"atoms": "Si2–H12", "group": "H", "length_ang": 1.494, "bond_order": 0.81, "charge": -0.23, "angle_from_the_leaving_atom": 95}], "other_changing_bonds": [{"atoms": "Si4–O5", "length_ang": 2.404, "bond_order": 0.22}, {"atoms": "O5–O6", "length_ang": 1.7, "bond_order": 0.72}]}, "the products' complex"], "barrier_at_25_C_kJ_per_mol": {"ωB97M-V": 65.3, "PBE0-D3(BJ)": 45.1, "r²SCAN-D4": 35.4, "LC-ωPBE-D3(BJ)": 91.3, "CCSD(T)": 49.8, "ωB97M-V in C-PCM": 65.4}}, "net_reaction": {"about": "That bond's reaction with the neutral reagent, between separate molecules in the continuum with no explicit water, each at 1 mol/L but for water, which is pure. The path's own products may differ from these, as by taking up water. Against eight measured equilibria, ωB97M-V's net reactions are 28 kJ/mol (109%) too favourable for the four in which HF replaces a borate's OH, and 6 (47%) off on average for the rest.", "smiles": "N[SiH](N)[SiH3] + OO >> N[SiH](N)O[SiH3] + O", "free_energy_at_25_C_kJ_per_mol": {"ωB97M-V": -544.5, "PBE0-D3(BJ)": -517.7, "r²SCAN-D4": -534.2, "LC-ωPBE-D3(BJ)": -532.3, "CCSD(T)": -553.7, "ωB97M-V in C-PCM": -546.0}, "energy_without_thermal_terms_by_ωB97M-V_kJ_per_mol": -563.5}, "other_saddles_or_held_points": {"about": "These are the structures' own B3LYP-D4 energies, with no thermal terms, above the reactants' complex. None is on the paths above.", "list": [{"between": ["the products' complex", "an adduct"], "is_a_saddle": true, "energy_kJ_per_mol": -4.9, "changing_bonds_ang": ["Si–Si 2.52", "Si–O 2.40", "O–O 1.69"]}, {"between": ["an intermediate with the bond broken and a new group on the centre", "an adduct"], "is_a_saddle": true, "energy_kJ_per_mol": 19.8, "changing_bonds_ang": ["Si–Si 3.12"]}, {"between": ["an adduct", "an adduct"], "is_a_saddle": true, "energy_kJ_per_mol": 21.5, "changing_bonds_ang": ["Si–O 2.34", "O–H 1.04", "O–H 1.47"]}, {"between": ["an adduct", "a side reaction's product"], "is_a_saddle": true, "energy_kJ_per_mol": 21.5, "changing_bonds_ang": ["N–Si 2.15", "N–H 1.27", "O–H 1.25"]}, {"between": ["an adduct", "an adduct"], "is_a_saddle": true, "energy_kJ_per_mol": 22.2, "changing_bonds_ang": ["O–H 1.24", "O–H 1.43", "O–H 1.19", "O–H 1.06"]}, {"between": ["an intermediate with the bond broken and a new group on the centre", "a side reaction's product"], "is_a_saddle": true, "energy_kJ_per_mol": 22.3, "changing_bonds_ang": ["Si–N 1.93", "Si–Si 3.14"]}, {"between": ["an adduct", "an adduct"], "is_a_saddle": true, "energy_kJ_per_mol": 25.7, "changing_bonds_ang": ["Si–O 2.62"]}, {"between": ["an adduct", "an adduct"], "is_a_saddle": true, "energy_kJ_per_mol": 26.8, "changing_bonds_ang": ["N–H 1.26", "O–H 1.26", "O–H 1.70"]}, {"between": ["an intermediate with the bond broken and a new group on the centre", "an intermediate with the bond broken and a new group on the centre"], "is_a_saddle": true, "energy_kJ_per_mol": 29.0, "changing_bonds_ang": ["N–H 1.13", "O–H 1.20", "O–H 1.45", "O–H 1.22"]}, {"between": ["the reactants' complex", "an adduct"], "is_a_saddle": true, "energy_kJ_per_mol": 30.9, "changing_bonds_ang": ["Si–O 2.26", "O–H 1.32", "O–H 1.13"]}, {"between": ["an adduct", "an adduct"], "is_a_saddle": true, "energy_kJ_per_mol": 34.5, "changing_bonds_ang": ["N–H 1.22", "O–H 1.30"]}, {"between": ["an intermediate with the bond broken and a new group on the centre", "an intermediate with the bond broken and a new group on the centre"], "is_a_saddle": true, "energy_kJ_per_mol": 35.0, "changing_bonds_ang": ["O–H 1.42", "O–H 1.08", "O–H 1.14", "O–H 1.30"]}]}, "starts_in_the_search": 8245, "series": ["Si–SiH₃, with H or NH₂ on the centre, in which what changes is the number of NH₂ groups on the centre", "SiH(NH₂)₂–SiH₃ with each etchant"], "structures_ang": {"the separate cluster": ["N 1.444 -0.838 0.785", "Si 0.416 -0.198 -0.449", "N -0.822 -1.169 -1.168", "Si -0.657 1.674 0.477", "H 2.154 -1.530 0.542", "H 1.065 -1.039 1.710", "H 1.329 0.157 -1.566", "H -0.563 -1.934 -1.792", "H -1.645 -1.427 -0.624", "H -1.557 1.269 1.593", "H 0.324 2.650 1.025", "H -1.489 2.384 -0.533"], "the reactants' complex": ["N -0.269 -1.816 -0.704", "Si -1.564 -1.471 0.411", "N -1.984 0.198 0.231", "Si -0.749 -2.050 2.541", "O 1.471 1.244 -0.878", "O 1.984 -0.100 -0.600", "O -0.801 1.126 -2.282", "O 3.526 2.560 -1.807", "O 0.322 1.878 1.372", "H -0.490 -1.703 -1.696", "H 0.199 -2.716 -0.580", "H -2.823 -2.218 0.127", "H -1.363 0.885 0.674", "H -2.957 0.444 0.411", "H -0.310 -3.473 2.607", "H -1.809 -1.853 3.568", "H 0.413 -1.198 2.912", "H 1.165 -0.664 -0.608", "H -1.381 0.805 -1.557", "H 0.092 1.157 -1.827", "H 3.529 2.407 -2.763", "H 2.728 2.038 -1.463", "H 0.282 2.844 1.416", "H 0.792 1.674 0.494"], "saddle 1": ["N 0.994 1.798 0.216", "Si -0.537 1.396 -0.515", "N -0.495 0.874 -2.185", "Si -1.987 0.156 0.842", "O 1.583 -0.843 -1.483", "O 0.585 -0.946 -0.415", "O 1.016 0.982 2.956", "O 1.804 -1.456 1.816", "O -1.141 -2.576 -1.501", "H 1.751 1.131 0.073", "H 1.333 2.744 0.042", "H -1.159 2.765 -0.570", "H 1.138 -0.168 -2.052", "H -0.983 0.010 -2.421", "H -3.134 -0.355 0.036", "H -1.376 -1.011 1.528", "H -2.577 1.024 1.903", "H -0.707 1.583 -2.886", "H 0.950 1.417 2.070", "H 1.284 0.068 2.710", "H 1.419 -2.283 2.142", "H 1.339 -1.281 0.925", "H -0.462 -1.956 -1.070", "H -0.638 -3.075 -2.161"], "intermediate 1": ["N 0.600 2.444 0.076", "Si -0.202 0.995 -0.506", "N -1.878 0.651 -0.050", "Si 1.019 -0.675 -1.670", "O -0.054 0.742 2.320", "O 0.395 0.109 1.070", "O 3.063 0.099 1.558", "O -2.571 -1.943 -0.734", "O -0.621 -2.456 1.276", "H 1.487 2.375 0.573", "H 0.595 3.271 -0.516", "H -0.633 1.609 -1.864", "H -2.575 1.281 -0.446", "H -2.066 0.533 0.946", "H 0.094 -1.459 -2.548", "H 1.963 0.008 -2.610", "H 1.840 -1.689 -0.942", "H -0.226 -1.553 1.239", "H 2.096 0.071 1.340", "H 0.059 1.691 2.106", "H -2.335 -0.979 -0.573", "H -2.196 -2.148 -1.604", "H 3.464 -0.558 0.970", "H -1.320 -2.419 0.589"], "saddle 2": ["N 0.558 2.851 0.099", "Si 0.083 1.299 -0.516", "N -1.495 0.599 -0.124", "Si 1.679 -0.031 -1.816", "O 0.612 0.606 2.227", "O 0.992 0.331 0.649", "O 0.308 -2.429 0.517", "O -1.769 -1.893 -1.284", "O -1.042 -1.513 2.862", "H 0.113 3.695 -0.252", "H 0.844 2.958 1.070", "H -0.365 1.826 -1.894", "H -2.301 1.153 -0.416", "H -1.633 0.308 0.845", "H 0.885 -0.795 -2.831", "H 2.457 0.980 -2.601", "H 2.695 -0.994 -1.296", "H -0.486 -0.707 2.737", "H 0.612 -1.495 0.576", "H 1.505 0.507 2.596", "H -1.692 -0.951 -0.931", "H -1.415 -1.849 -2.185", "H -0.412 -2.387 -0.152", "H -0.733 -2.071 2.120"], "the products' complex": ["N 1.464 1.874 1.848", "Si 1.130 0.141 0.846", "N 0.791 -1.723 0.116", "Si -3.045 -2.080 -0.485", "O -0.464 0.248 1.325", "O -1.918 -0.941 -0.511", "O 1.675 3.254 -1.153", "O -0.418 0.315 -2.367", "O 1.601 0.722 -0.570", "H 0.941 2.657 1.447", "H 2.454 2.134 1.816", "H 2.082 -0.481 1.806", "H 0.737 -2.435 0.849", "H -0.118 -1.724 -0.375", "H -3.668 -2.326 -1.827", "H -2.525 -3.415 -0.037", "H -4.188 -1.772 0.437", "H 1.203 1.811 2.836", "H 1.637 2.267 -0.911", "H 1.520 -2.014 -0.540", "H -1.054 -0.162 -1.770", "H -1.102 -0.229 0.709", "H 0.906 3.397 -1.722", "H 0.358 0.485 -1.767"], "saddle 3": ["N 0.818 -0.040 -2.197", "Si -0.465 0.732 -1.050", "N 0.724 1.701 -0.189", "Si -2.328 1.334 0.446", "O -0.886 -0.888 -0.511", "O -0.173 -2.007 -1.195", "O 1.757 -0.036 1.854", "O -0.593 -1.564 2.128", "O 2.185 -2.345 0.241", "H 0.704 0.208 -3.180", "H 0.430 -1.277 -1.873", "H -1.227 1.297 -2.221", "H 0.394 2.447 0.423", "H 1.557 2.015 -0.689", "H -2.311 0.967 1.904", "H -3.642 0.799 -0.045", "H -2.545 2.823 0.464", "H 1.804 0.078 -1.954", "H 0.944 -0.515 2.128", "H 1.433 0.581 1.147", "H -0.765 -1.330 1.182", "H -1.312 -1.142 2.622", "H 1.325 -2.292 -0.242", "H 2.173 -1.544 0.808"], "intermediate 2": ["N 1.488 1.732 -2.127", "Si 0.632 1.063 -0.201", "N 1.892 -0.131 -0.239", "Si -1.363 0.769 -1.429", "O 0.060 0.775 1.418", "O -0.404 -0.600 1.638", "O -0.680 -2.499 -0.185", "O 1.430 -1.665 3.145", "O -2.900 -0.324 2.318", "H 1.470 1.046 -2.888", "H 2.470 1.981 -1.978", "H 0.950 2.473 0.168", "H 2.262 -0.482 -1.119", "H 1.795 -0.891 0.430", "H -2.520 0.241 -0.654", "H -1.186 -0.125 -2.611", "H -1.808 2.083 -1.990", "H 1.024 2.576 -2.474", "H -1.639 -2.584 -0.284", "H -3.358 -0.122 1.490", "H 0.723 -1.249 2.545", "H 2.144 -1.925 2.545", "H -1.925 -0.426 2.049", "H -0.558 -1.717 0.433"], "saddle 4": ["N 0.760 -0.848 1.583", "Si -1.006 -0.589 0.882", "N -0.961 1.128 1.158", "Si -3.002 -0.585 -0.623", "O -0.702 -1.284 -0.620", "O 0.819 -1.975 -0.930", "O 0.092 2.199 -1.382", "O 2.791 0.857 0.456", "O 1.864 0.276 -1.859", "H 0.772 -0.747 2.603", "H 1.086 -1.793 1.358", "H -1.626 -1.452 1.932", "H -0.357 1.509 1.888", "H -1.839 1.644 1.143", "H -4.120 0.142 0.078", "H -3.543 -1.950 -0.885", "H -2.880 0.098 -1.943", "H 1.485 -0.201 1.198", "H -0.260 1.878 -0.522", "H 1.241 -1.154 -1.339", "H 3.645 0.421 0.583", "H 2.507 0.630 -0.508", "H 2.467 0.294 -2.616", "H 0.768 1.501 -1.636"]}, "run_times": ["search by a learned potential (OrbMol-v2) plus a model of solvation (24 atoms): 866 s on 32 vCPUs (AMD EPYC).", "convergence of saddles, with the descents to their ends, by B3LYP-D4 in C-PCM water, in PySCF, 21 runs (24 atoms): 56 to 837 s each on 8 vCPUs (AMD EPYC, Intel Xeon).", "relaxation of the lowest candidates by B3LYP-D4 in C-PCM water, in PySCF, 4 runs (24 atoms): 331 to 390 s each on 8 vCPUs (AMD EPYC, Intel Xeon).", "vibrations by B3LYP-D4 in C-PCM water, in PySCF, 8 runs (24 atoms): 466 to 704 s each on 16 vCPUs (AMD EPYC, Intel Xeon).", "search by a learned potential (OrbMol-v2) plus a model of solvation, 3 runs (12 to 13 atoms): 71 to 329 s each on 16 vCPUs (AMD EPYC).", "relaxation of the lowest candidates by B3LYP-D4 in C-PCM water, in PySCF, 5 runs (3 to 13 atoms): 17 to 140 s each on 4 vCPUs (AMD EPYC).", "vibrations by B3LYP-D4 in C-PCM water, in PySCF, 5 runs (3 to 13 atoms): 7 to 215 s each on 4 vCPUs (AMD EPYC).", "search by a learned potential (OrbMol-v2) plus a model of solvation, 2 runs (3 to 4 atoms): 10 to 60 s each on 4 vCPUs (AMD EPYC).", "def2-TZVPD single points in PySCF, in four functionals in SMD water, and in ωB97M-V also in C-PCM and a vacuum, 13 runs (3 to 24 atoms): 18 to 737 s each on 4 vCPUs (AMD EPYC, Intel Xeon)."]}